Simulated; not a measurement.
{"formula": "Na2CaRuO4", "space_group": "Imma", "property": "Bader charges", "method": {"name": "r²SCAN, with Bader's analysis of the density", "program": "our DFT code", "known_error": "In our tests on over 100 crystals, our DFT code's and VASP's mean charges of an element differed by 0.01 e in the median, and by about 0.3 e at most, in perchlorates, where our DFT code's match a calculation with all the electrons."}, "notes": ["Sites are numbered by element in the order of the structure's list, and are given only where an element's atoms differ by 0.05 e or more.", "A Bader charge is not an oxidation state: in a salt it's usually smaller, and in an alloy it also counts how the atoms share the space.", "Our own script averages the atoms' charges, and gives any maximum of the density on a bond between two like atoms of a non-metal or metalloid to those atoms.", "The remaining notes are on the crystal's structure and ground state.", "r²SCAN can choose the wrong magnetic order, or give one to a crystal that really has none."], "caution": "The crystal's structure or ground state is in some doubt; see the notes after the results.", "values": {"mean_charges_e": {"Na": 0.87, "Ca": 1.52, "Ru": 1.74, "O": -1.25}, "charges_of_unlike_sites_e": {"O1": -1.21, "O2": -1.28}, "mean_basin_volumes_Å3": {"Na": 8.0, "Ca": 11.0, "Ru": 11.7, "O": 14.2}}, "structure": {"cell": {"a": 6.428, "b": 6.54, "c": 9.1}, "sites": [["Na", "4a", 0, 0, 0], ["Na", "4c", 0.25, 0.25, 0.25], ["Ca", "4b", 0, 0, 0.5], ["Ru", "4d", 0.25, 0.25, 0.75], ["O", "8h", 0, 0.0442, 0.7494], ["O", "8i", 0.2447, 0.25, 0.5328]], "relaxed_in": "r²SCAN", "starting_structure": "a calculated one from the Alexandria database"}, "ground_state": {"method": "r²SCAN", "program": "our DFT code", "energy_above_hull_meV_per_atom": 25, "magnetic_order": "antiferromagnetic"}, "notes_on_the_results": {"notes": ["The remaining notes are on the crystal's structure and ground state.", "Without a U, the gap in r²SCAN of a compound with moments on an open d shell can be several times too narrow.", "The ground state leaves out spin–orbit coupling, which is strong on Ru, and can change or remove the moments, and with them the order and any gap."]}, "run_times": {"this_property": ["Our DFT code, r²SCAN single point with Bader charges (32 atoms, 96 k-points, spin-polarised): 28 s on 16 vCPUs (Intel Xeon)."]}}